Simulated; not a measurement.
{"formula": "Au3InBi", "space_group": "P2_1/m", "property": "plasma frequency and Fermi velocity", "method": {"name": "r²SCAN", "program": "The DFT code and BoltzTraP2 26.3.1", "known_error": "In our tests on 28 metals, its plasma frequencies missed the measured ones by 13% in the median and were mostly too high, most of all in the magnets Fe and FeSn, at 1.7 and 2.6 times the measured."}, "notes": ["BoltzTraP2 interpolated the bands from 5453 irreducible k-points. The sums over the Fermi surface are at 300 K, without spin–orbit coupling. The plasma frequency is Drude's, unscreened. All electrons are taken to have one mean free path λ, which isn't calculated. Correlations that make electrons heavier are left out."], "structure": {"cell": {"a": 5.603, "b": 7.075, "c": 5.761, "beta": 104.3}, "sites": [["Au", "2e", 0.0104, 0.25, 0.2511], ["Au", "4f", 0.3224, 0.5503, 0.1443], ["In", "2e", 0.5789, 0.25, 0.4034], ["Bi", "2e", 0.1642, 0.25, 0.773]], "relaxed_in": "r²SCAN", "starting_structure": "a calculated one from the Alexandria database"}, "values": {"plasma_frequency_eV": 5.4, "rms_fermi_velocity_1e5_m_per_s": 8.21, "resistivity_times_mean_free_path_1e-16_ohm_m2": 14.6, "lowest_plasma_frequency_eV": 5.18, "highest_plasma_frequency_eV": 5.52, "resistivity_times_mean_free_path_along_best_axis_1e-16_ohm_m2": 13.9, "resistivity_times_mean_free_path_along_worst_axis_1e-16_ohm_m2": 15.6}, "ground_state": {"method": "r²SCAN", "program": "dft", "energy_above_hull_meV_per_atom": 68, "magnetic_order": "none"}, "notes_on_the_results": {"notes": ["The plasma frequency is 5.52 eV along b, 5.49 at 15° from [10−1] and 5.18 at 14° from [101], with a root mean square of 5.40. On their own k-mesh, these sums have 0.37 states per eV and atom at the Fermi level.", "The resistivity times λ is 13.9 × 10⁻¹⁶ Ω m² along b, 14.6 at 11° from [10−1] and 15.6 at 10° from [101], with a harmonic mean of 14.6."]}, "run_times": {"this_property": ["r²SCAN single point with band energies, 15 runs (10 atoms, 192 k-points): from 13 s (bands at 108 k-points) to 78 s (bands at 996 k-points) on 16 vCPUs, summing to 8.3 min.", "BoltzTraP2, band interpolation and Boltzmann transport, 4 runs (10 atoms, 6 bands): from 8 s (108 irreducible k-points) to 29 s (1,992 irreducible k-points) on 4 vCPUs (Intel Xeon), summing to 55 s.", "BoltzTraP2, band interpolation and Boltzmann transport (10 atoms, 6 bands, 5,453 irreducible k-points): 75 s on 32 vCPUs (AMD EPYC).", "Together these used 2.9 vCPU-hours."]}}